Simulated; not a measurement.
{"formula": "GeS2", "space_group": "Fdd2", "property": "orbital make-up of the electronic states", "method": {"name": "r²SCAN+rVV10, with Löwdin's projections of the states", "program": "our DFT code", "known_error": "In our tests on 61 crystals, our DFT code and VASP agreed within 0.05 eV on a centre and 1 point on a share nine times in ten, but another choice of orbitals often changes a share by 10 to 60% of itself, and typically moves a centre by 0.1 eV, or by 0.3 for an early metal's d and 0.7 for a metal's p."}, "notes": ["Our DFT code projects the states on free atoms' orbitals, made orthogonal by Löwdin's method, and our own script averages over energy, so counts and shares are approximate.", "A shell's centre is the mean energy of the middle 80% of its filled states, over all its element's atoms, and its marks are the means around their 10% and 90% points. Its count includes its share of the bonds, so a formally empty shell has one too.", "Energies are from the valence-band top, and states are counted down to −17 eV. A shell may have gaps between its marks, so its centre is a mean and needn't be a level. Weight in a distant band can pull a mark far out, and the centre too.", "The shares of the highest filled and the lowest empty state are means over any states that are degenerate with them. Those within 0.3 eV can differ, since a flatter band nearby can outweigh that state.", "The rest of the states lies in shells that aren't named, such as most elements' outer s, or in no orbital, as between the atoms.", "The remaining notes are on the crystal's structure and ground state.", "The gap in r²SCAN+rVV10 is typically 20 to 30% too narrow, by our tests."], "values": {"filled_shells": {"Ge 4s": {"electrons_per_atom": 1.2, "centre_eV": -9.74, "lower_mark_eV": -14.4, "upper_mark_eV": -5.7}, "Ge 4p": {"electrons_per_atom": 2.2, "centre_eV": null, "lower_mark_eV": null, "upper_mark_eV": -2.1}, "S 3p": {"electrons_per_atom": 4.5, "centre_eV": -2.09, "lower_mark_eV": -5.8, "upper_mark_eV": -0.3}}, "shares_within_0.3_eV_of_the_valence_band_top_percent": {"S 3p": 97, "Ge 4p": 1, "the rest": 2}, "shares_within_0.3_eV_of_the_conduction_band_bottom_percent": {"S 3p": 44, "Ge 4s": 31, "Ge 4p": 11, "the rest": 13}, "shares_of_the_highest_filled_state_percent": {"S 3p": 98, "Ge 4p": 1, "the rest": 1}, "shares_of_the_lowest_empty_state_percent": {"S 3p": 45, "Ge 4s": 33, "Ge 4p": 10, "the rest": 13}}, "structure": {"cell": {"a": 11.762, "b": 22.525, "c": 6.885}, "sites": [["Ge", "8a", 0, 0, 0], ["Ge", "16b", 0.1243, 0.1124, 0.2664], ["S", "16b", 0.0497, 0.4258, 0.3032], ["S", "16b", 0.0595, 0.3716, 0.8174], ["S", "16b", 0.0907, 0.2712, 0.4115]], "relaxed_in": "r²SCAN+rVV10", "starting_structure": "a calculated one from the Materials Project"}, "ground_state": {"method": "r²SCAN+rVV10", "program": "our DFT code", "energy_above_hull_meV_per_atom": 6, "magnetic_order": "none"}, "notes_on_the_results": {"notes": ["Part of Ge 4p lies far down, among the s bands, which pull its lower mark down to −12.8 eV, and can pull its centre too, which comes out at −5.95 eV, so neither is given as a value.", "The remaining notes are on the crystal's structure and ground state.", "The crystal's relaxation began in space group P1 with 18 atoms in the primitive cell, and ended within 0.03 Å of the higher symmetry of space group Fdd2.", "The crystal lies 6 meV per atom above another structure of this formula, a measured one (COD 1528803) in space group I-42d."]}, "run_times": {"this_property": ["Our DFT code, r²SCAN+rVV10 single point with density of states (18 atoms, 75 k-points, 500-point k-mesh for the density of states): 3.6 min on 16 vCPUs (AMD EPYC)."]}}